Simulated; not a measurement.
{"formula": "Cr6AlSi", "space_group": "Pm-3", "property": "magnetocrystalline anisotropy and orbital moments", "method": {"name": "r²SCAN with spin–orbit coupling, in the projected form, by second variation, summed by tetrahedra, without the spins' canting", "program": "dft", "known_error": "On 20 ferromagnetic metals in our tests, given their measured structures and orders, it had the measured easy direction for 16 and the anisotropy constant within a factor of two for 10, but another order can reverse its sign. r²SCAN has no unique form for spins that can tilt. On 60 random magnets with small cells, in the DFT code but with smearing, older PAW data and coarser k-meshes, the spin–orbit part in its multicollinear form, which we trust less, differed from the projected form's by a median of 21%, and had the other sign for 6."}, "notes": ["The anisotropy is for 0 K, and includes the dipolar energy. We haven't tested the orbital moments against measurements.", "The remaining notes are on the crystal's structure and ground state.", "r²SCAN puts the magnetic metals Cr, Fe and Co too low in energy beside many of their compounds, so one that has been made can seem unstable, most of all where that element is among its competing phases.", "r²SCAN can give a metal moments that are too large, or that the real one lacks, and can choose the wrong order."], "caution": "The crystal's structure or ground state is in some doubt; see the notes after the results.", "structure": {"cell": {"a": 4.63}, "sites": [["Cr", "6f", 0.2549, 0, 0.5], ["Al", "1a", 0, 0, 0], ["Si", "1b", 0.5, 0.5, 0.5]], "relaxed_in": "r²SCAN", "starting_structure": "a calculated one from the Alexandria database"}, "values": {"anisotropy_constant_MJ_per_m3": 0.0061, "anisotropy_energy_meV_per_magnetic_atom": 0.0006, "easy_axis": "[111]", "direction_is_clear_of_the_k_point_error": false, "orbital_moments_μB": {"spins along [111]": {"Cr": -0.007}, "spins along [2 −1 −1]": {"Cr": -0.005}}}, "ground_state": {"method": "r²SCAN", "program": "dft", "energy_above_hull_meV_per_atom": 101, "magnetic_order": "antiferromagnetic"}, "notes_on_the_results": {"notes": ["In the calculated order, spins are opposed in all of the Cr–Cr pairs at 2.27 Å and in all at 2.36 Å. The real crystal's pattern can be another.", "Spin–orbit coupling is added to the collinear state by second variation. In r²SCAN the spin moments within atomic spheres are Cr ±1.83 μB.", "The easy axis comes out as [111]. Spins at right angles to it, along [2 −1 −1], cost 0.0006 meV per magnetic atom more, so K = 0.0061 MJ/m³, to within about 0.0383 from the k-points and how they are summed. K is too near its error, so which direction is easier isn't settled. The order has less symmetry than the crystal, and these directions are for one of its domains.", "In meV per magnetic atom, the energy along [2 −1 −1] less that along [111] is made of −0.0087 from spin–orbit coupling in second variation with smearing, −0.0002 from removing the smearing and +0.0096 from the dipolar fields between the atoms (without a sample's shape). Half the change in each element's spin–orbit energy is Cr −0.0097, Al +0.0002, Si +0.0005. That splits what two elements cause together equally between them, and would add up to the first part if second order were exact.", "Orbital moments are means over a site's atoms, projected on orthogonalised (Löwdin) atomic orbitals, in second variation, and positive where parallel to the atom's spin.", "The dipolar part is summed over the spin density of the run without spin–orbit coupling. It leaves out each atom's field on itself, taking an atom to be all the points that lie nearest to it. With touching spheres as the atoms, it would be +0.0082 meV per magnetic atom, in place of +0.0096.", "In its projected form, r²SCAN sees the spin density only along the direction that is being tested, so a tilt of the spins away from that direction has no exchange field. Symmetry lets the spins cant when they lie along some of these directions. The projected form leaves out the energy of that canting, which can exceed the whole anisotropy, and reverse its sign.", "The finest k-mesh has 3,456 points. The directions' energies are summed on it by tetrahedra, which have no smearing but converge more slowly with the k-mesh. The density, the spin and orbital moments and the elements' shares have a Gaussian smearing of 0.1 eV. The PAW data and the cutoff, of 528 eV, are the defaults of the DFT code.", "The remaining notes are on the crystal's structure and ground state.", "In its magnetic order, a distortion strains the crystal by up to 1.0%, which is averaged out in the structure that is given."]}, "run_times": {"this_property": ["r²SCAN single point (8 atoms, 432 k-points, spin-polarised): 29 s on 4 vCPUs (Intel Xeon).", "NumPy and SciPy, dipolar sum over the spin density: 3 s on 4 vCPUs (Intel Xeon).", "r²SCAN single point with force-theorem magnetic anisotropy, continued from the converged state (8 atoms, 432 k-points, 3,456-point k-mesh for the non-self-consistent bands, spin-polarised): 4.0 min on 4 vCPUs (Intel Xeon).", "Together these used 18 vCPU-minutes."]}}